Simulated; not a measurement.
{"film": "fluorosilicate glass (SiOF) with 7% F", "guest": "Rh", "charge": "0", "method": "Plane-wave PAW DFT in our DFT code, at Γ, in fixed periodic cells with one added atom of the guest. Many starts were proposed by a learned potential, and r²SCAN found every structure here, with a cutoff of 330 eV, coarse grids and a held total spin. Energies are single points at those structures, with a free spin and the program's search for lower electronic states, in r²SCAN, r²SCAN+rVV10 and PBEsol at 570 eV, and in HSE06 and DD-PBE0 at 510 eV. (The cutoffs are smooth, and the program's warnings quote their upper ends, 10% higher.) Another method may prefer another site, spin or path than r²SCAN's. DD-PBE0 is PBE0 with 1/ε∞ of exact exchange, here 0.48. A full shell with a wide gap was tested for a magnetic state only in r²SCAN. There is no spin–orbit coupling, and no thermal or zero-point term. A cell's highest filled and lowest empty Kohn–Sham levels are given where they lie at the guest, shifted for its images, which can put them outside the gap.", "cells": "The film is modelled by 5 periodic cells, with no surface, which were chosen from 12 for a low energy and a wide gap. Each was built from chosen groups, with no dangling bond, by Wooten, Winer and Weaire's bond switching on our own rough springs, at a chosen 2.1 g/cm³, so its chemistry is assumed, and a deposited film has more defects. The learned potential PET-MAD-S 1.6 then relaxed each, with or without a brief anneal, and kept whichever of 50 or more local disturbances lowered it, and r²SCAN+rVV10 relaxed it to zero stress. This record uses 3 of them.", "check_against_measurements": "This film and charge haven't been checked. In the method's main check, which it missed, singly charged ions' barriers in SiO₂ and As₂Se₃ were about a quarter too low. Six looser comparisons were from 56% too low to 31% too high, and four disputed or doubtful measurements were missed by factors of 2 to 9.", "known_errors": "Cells' barriers scatter by a median 21% of their mean. A missed chain leaves a barrier too high, and a missed site too low. Searched twice as hard from another seed, 11 barriers under 2.8 eV moved by a mean of 7% (37% at worst). Higher ones are usually too high: 11 moved by a mean of 12% (39% at worst), mostly downwards. The RPA, at r²SCAN's structures, differed from 113 full shells' barriers by a mean of 4%, and VASP's r²SCAN from 14 barriers by 1%. In cells four times as large, 9 barriers at charge +1 moved by a mean of 1.4%, and 3 other saddles weren't found again. Real films have rarer and deeper traps, and other defects, than a few small cells do.", "film_alone": {"atoms_in_a_cell": {"Si": 36, "F": 8, "O": 68}, "density_g_per_cm3": 2.2, "r²SCAN_permittivity_at_Γ_as_a_median_of_three_cells": {"static": 3.58, "optical": 2.07}, "gap_at_Γ_eV": {"r²SCAN": 6.57, "r²SCAN+rVV10": 6.45, "PBEsol": 5.86, "HSE06": 7.68, "DD-PBE0": 10.86}}, "definitions": "A cell's barrier is the highest top on the lowest chain of hops found that takes the guest from its lowest site to a site at least 10 Å away, and counts from the lowest site. The search, in r²SCAN, pulled the guest from the low sites in many directions, ran elastic bands between some of them, converged the saddles that mattered, and relaxed to both sides of each. The other methods were run only at the first site and r²SCAN's one or two highest tops, so they can miss their own highest. It's that atom's own barrier, with no field and no other defect. The charge is the whole cell's, and the barrier has no correction for its images. The film's strain energy is that of its atoms as they stand, with the guest taken away, over the untouched film. Its lasting change compares the last site with the first, each emptied and relaxed. Two of the film's atoms count as bonded up to 0.33 Å over their covalent radii's sum, unless both are Si, Ge, B or P and they share two or more N, O or C neighbours. A bond is listed as broken or made only if their distance also changes by over 0.5 Å, and a metal's contacts with metals, Si or Ge aren't listed.", "this_charge's_mean_energy_over_the_stablest_at_mid-gap_eV": {"r²SCAN": 0.48, "HSE06": 0.95}, "mean_barrier_eV": {"r²SCAN": 0.83, "r²SCAN+rVV10": 0.82, "PBEsol": 0.96, "HSE06": 0.75, "DD-PBE0": 0.66}, "methods_spread_percent_of_r²SCAN's": 36, "methods_agree_on_the_cells'_order": false, "rates": {"about": "log₁₀ of the rate a second of such a move, from each method's mean barrier, with an assumed prefactor of 10¹³ a second, no field, and the film and the charge unchanged. An error of 0.2 eV is 1.5 powers of ten at 400 °C.", "100 °C": {"r²SCAN": 1.8, "r²SCAN+rVV10": 1.9, "PBEsol": 0.0, "HSE06": 2.9, "DD-PBE0": 4.1, "r²SCAN's_slowest_and_fastest_cells": [-1.0, 3.3]}, "400 °C": {"r²SCAN": 6.8, "r²SCAN+rVV10": 6.9, "PBEsol": 5.8, "HSE06": 7.4, "DD-PBE0": 8.1, "r²SCAN's_slowest_and_fastest_cells": [5.3, 7.6]}}, "by_cell": {"cell 1": {"search": "267 pulls and 11 bands met 141 sites and 32 converged saddles, in 8,372 force calls, of which the last 3,844 gained little or nothing.", "barrier_eV": {"r²SCAN": 0.72, "r²SCAN+rVV10": 0.73, "PBEsol": 1.0, "HSE06": 0.71, "DD-PBE0": 0.71}, "r²SCAN": {"lowest_site": {"film's_bonds_changed": "none", "neighbours_Å": "O 2.07, O 2.21, Si 2.32", "guest's_Bader_charge_e": 0.05, "cell's_moment_μB": 1.0, "guest's_Hirshfeld_moment_μB": 0.94, "highest_filled_level": {"over_the_film's_valence_edge_eV": 3.22, "share_on_the_guest": 0.86}, "lowest_empty_level": {"over_the_film's_valence_edge_eV": 4.52, "share_on_the_guest": 0.82}, "film's_strain_energy_eV": 1.79, "atoms_within_3.6_Å_of_the_guest_xyz": "O -0.70 1.94 -0.19; O 0.82 -2.05 0.09; Si 0.88 1.90 -1.00; O 2.46 1.32 -1.06; O -0.76 -2.01 2.17; Si 0.67 -2.52 1.66; O 2.12 1.22 2.06; Si -1.14 2.78 1.14; O -0.44 -0.39 -3.19; O 0.43 1.99 -2.59; O -0.07 0.27 3.28; Si 1.97 -2.55 -0.99; O 2.95 -1.34 -1.33; Si 0.85 1.57 3.01; O 0.00 2.73 2.29; Si -1.20 -0.88 3.25"}, "highest_top": {"distance_from_the_lowest_site_Å": 4.2, "film's_bonds_changed_since_then": "none", "neighbours_Å": "O 2.06, Si 2.25, O 2.41, O 2.44", "guest's_Bader_charge_e": 0.04, "cell's_moment_μB": 1.0, "guest's_Hirshfeld_moment_μB": 0.95, "highest_filled_level": {"over_the_film's_valence_edge_eV": 3.42, "share_on_the_guest": 0.82}, "lowest_empty_level": {"over_the_film's_valence_edge_eV": 4.59, "share_on_the_guest": 0.82}, "film's_strain_energy_eV": 2.37, "atoms_within_3.6_Å_of_the_guest_xyz": "O -1.82 0.71 -0.65; Si -1.52 -0.93 -1.37; O 2.38 0.15 0.34; O 0.78 2.00 1.17; O -0.78 -2.47 -1.29; Si 2.18 1.28 1.52; O 0.40 -2.76 1.10; Si -2.22 2.26 -0.81; O -1.53 -0.61 -2.99; O -1.41 3.12 0.29; O -3.04 -1.35 -0.92; Si -0.51 -3.47 -0.07; Si 0.05 3.42 0.87"}, "hops": [{"top_eV": 0.48, "neighbours_at_the_top_Å": "O 2.20, O 2.25, O 2.49", "next_site_eV": 0.07, "neighbours_there_Å": "O 2.08, O 2.19, Si 2.39", "guest_moves_Å": 1.7, "film's_largest_move_Å": 0.8}, {"top_eV": 0.71, "neighbours_at_the_top_Å": "O 2.18, O 2.29", "next_site_eV": 0.39, "neighbours_there_Å": "O 2.37, Si 2.45, O 2.65", "guest_moves_Å": 3.1, "film's_largest_move_Å": 0.3, "lesser_sites_passed": 2}, {"top_eV": 0.72, "neighbours_at_the_top_Å": "O 2.06, Si 2.25, O 2.41, O 2.44", "next_site_eV": 0.16, "neighbours_there_Å": "O 2.24, O 2.28, O 2.50", "guest_moves_Å": 3.8, "film's_largest_move_Å": 0.4, "lesser_sites_passed": 3}, {"top_eV": 0.49, "neighbours_at_the_top_Å": "O 2.26, O 2.37", "next_site_eV": 0.35, "neighbours_there_Å": "O 2.24, O 2.35, Si 2.52", "guest_moves_Å": 1.3, "film's_largest_move_Å": 0.6}, {"top_eV": 0.52, "neighbours_at_the_top_Å": "O 2.09, O 2.24", "next_site_eV": 0.2, "neighbours_there_Å": "O 2.02, O 2.16, Si 2.41", "guest_moves_Å": 2.6, "film's_largest_move_Å": 0.9, "lesser_sites_passed": 1}, {"top_eV": 0.53, "neighbours_at_the_top_Å": "O 2.13, Si 2.37", "next_site_eV": 0.4, "neighbours_there_Å": "O 2.10, Si 2.30, O 2.42", "guest_moves_Å": 2.3, "film's_largest_move_Å": 0.8, "lesser_sites_passed": 3}], "film's_bonds_changed_at_the_end": "none", "lasting_change_in_the_film_eV": 0.0}}, "cell 2": {"search": "536 pulls and 30 bands met 194 sites and 56 converged saddles, in 15,492 force calls, of which the last 4,261 gained little or nothing.", "barrier_eV": {"r²SCAN": 0.73, "r²SCAN+rVV10": 0.75, "PBEsol": 1.01, "HSE06": 0.52, "DD-PBE0": 0.16}, "r²SCAN": {"lowest_site": {"film's_bonds_changed": {"broken": {"Si–O": 1}}, "neighbours_Å": "O 1.92, O 2.15, Si 2.20", "guest's_Bader_charge_e": -0.03, "cell's_moment_μB": 1.0, "guest's_Hirshfeld_moment_μB": 0.87, "highest_filled_level": {"over_the_film's_valence_edge_eV": 2.68, "share_on_the_guest": 0.83}, "lowest_empty_level": {"over_the_film's_valence_edge_eV": 4.09, "share_on_the_guest": 0.8}, "film's_strain_energy_eV": 5.66, "atoms_within_3.6_Å_of_the_guest_xyz": "O 1.36 -1.28 -0.47; O -1.62 1.32 0.52; Si -1.29 -1.77 0.22; O 0.46 2.87 0.41; O -2.66 -1.13 0.93; Si 2.91 -0.95 -0.59; Si -3.00 0.43 0.86; Si -1.11 2.88 0.78; O -1.68 -2.43 -1.23; O -0.92 -3.00 1.20; O 1.98 -0.41 2.82; O 3.19 0.48 -1.30"}, "highest_top": {"distance_from_the_lowest_site_Å": 8.9, "film's_bonds_changed_since_then": {"made": {"Si–O": 1}}, "neighbours_Å": "O 2.30, O 2.38", "guest's_Bader_charge_e": 0.1, "cell's_moment_μB": 1.0, "guest's_Hirshfeld_moment_μB": 1.03, "highest_filled_level": {"over_the_film's_valence_edge_eV": 5.04, "share_on_the_guest": 0.84}, "film's_strain_energy_eV": 0.18, "atoms_within_3.6_Å_of_the_guest_xyz": "O -2.09 -0.18 0.95; O 0.23 2.31 0.55; O 0.84 0.07 -2.68; Si 0.32 1.98 2.15; Si -2.78 -1.42 0.17; O -0.38 2.39 -2.02; O 1.46 0.97 2.63; Si -0.66 3.07 -0.58; O 0.65 -1.61 2.77; O -1.11 1.53 2.75; O -1.88 -2.76 0.26; Si 0.86 1.69 -2.81; Si -2.42 0.76 2.26; F -3.01 -1.04 -1.33"}, "hops": [{"top_eV": 0.58, "neighbours_at_the_top_Å": "O 1.98, Si 2.20, O 2.39", "next_site_eV": 0.36, "neighbours_there_Å": "O 1.95, F 2.16, Si 2.20", "guest_moves_Å": 2.9, "film's_largest_move_Å": 1.1, "lesser_sites_passed": 1}, {"top_eV": 0.62, "neighbours_at_the_top_Å": "Si 2.34, O 2.34, F 2.58", "next_site_eV": 0.43, "neighbours_there_Å": "O 2.19, Si 2.40, O 2.40", "guest_moves_Å": 2.6, "film's_largest_move_Å": 1.5, "lesser_sites_passed": 2}, {"top_eV": 0.63, "neighbours_at_the_top_Å": "O 2.14, Si 2.29, F 2.40", "next_site_eV": 0.36, "neighbours_there_Å": "O 2.04, F 2.18, Si 2.25, O 2.61", "guest_moves_Å": 2.6, "film's_largest_move_Å": 1.3, "lesser_sites_passed": 2}, {"top_eV": 0.63, "neighbours_at_the_top_Å": "O 2.12, Si 2.31, Si 3.03", "next_site_eV": 0.49, "neighbours_there_Å": "O 2.24, Si 2.34, O 2.35, O 2.39", "guest_moves_Å": 2.3, "film's_largest_move_Å": 0.7, "lesser_sites_passed": 1}, {"top_eV": 0.73, "neighbours_at_the_top_Å": "O 2.30, O 2.38", "next_site_eV": 0.41, "neighbours_there_Å": "O 2.09, O 2.33, Si 2.44", "guest_moves_Å": 1.9, "film's_largest_move_Å": 1.1}, {"top_eV": 0.64, "neighbours_at_the_top_Å": "O 2.28, Si 2.44, O 2.65", "next_site_eV": 0.58, "neighbours_there_Å": "O 2.30, Si 2.43, O 2.54", "guest_moves_Å": 1.4, "film's_largest_move_Å": 0.3}], "film's_bonds_changed_at_the_end": {"made": {"Si–O": 1}}, "lasting_change_in_the_film_eV": 0.0}}, "cell 3": {"search": "241 pulls and 11 bands met 133 sites and 31 converged saddles, in 7,795 force calls, of which the last 4,263 gained little or nothing.", "barrier_eV": {"r²SCAN": 1.03, "r²SCAN+rVV10": 1.0, "PBEsol": 0.85, "HSE06": 1.02, "DD-PBE0": 1.12}, "r²SCAN": {"lowest_site": {"film's_bonds_changed": {"broken": {"Si–O": 1}}, "neighbours_Å": "O 1.99, Si 2.22, F 2.24, O 2.45, O 2.65", "guest's_Bader_charge_e": 0.07, "cell's_moment_μB": 1.0, "guest's_Hirshfeld_moment_μB": 0.91, "highest_filled_level": {"over_the_film's_valence_edge_eV": 2.58, "share_on_the_guest": 0.75}, "lowest_empty_level": {"over_the_film's_valence_edge_eV": 4.4, "share_on_the_guest": 0.8}, "film's_strain_energy_eV": 4.88, "atoms_within_3.6_Å_of_the_guest_xyz": "O 1.84 0.73 0.17; Si 0.35 0.17 2.18; F -2.01 -0.92 -0.33; O -1.06 2.04 -0.85; O -0.38 0.26 -2.62; O 1.60 -0.78 2.58; Si -0.87 1.80 -2.46; F 0.71 1.67 2.62; Si 2.28 2.24 0.31; O -0.81 -0.24 3.25; Si -0.54 3.35 0.00; O 1.04 3.31 0.16"}, "highest_top": {"distance_from_the_lowest_site_Å": 10.3, "film's_bonds_changed_since_then": {"made": {"Si–O": 1}}, "neighbours_Å": "O 2.06, Si 2.27, O 2.45, O 2.47, O 2.57", "guest's_Bader_charge_e": 0.03, "cell's_moment_μB": 1.0, "guest's_Hirshfeld_moment_μB": 0.97, "highest_filled_level": {"over_the_film's_valence_edge_eV": 3.08, "share_on_the_guest": 0.78}, "lowest_empty_level": {"over_the_film's_valence_edge_eV": 4.69, "share_on_the_guest": 0.84}, "film's_strain_energy_eV": 2.31, "atoms_within_3.6_Å_of_the_guest_xyz": "O 0.16 -2.05 -0.10; Si -1.07 -1.63 1.16; O 1.45 1.86 0.66; O -1.90 1.58 0.03; O 1.46 1.05 -1.84; Si 1.35 2.36 -0.90; O -2.31 -0.61 1.65; Si -2.26 1.00 1.54; Si 0.56 -2.65 -1.55; O 1.34 -1.52 -2.41; F -2.03 -0.09 -2.52; O -0.08 3.03 -1.16; O -0.21 -2.09 2.49; O -1.20 1.64 2.58; Si 1.71 -0.06 -3.00; Si -1.68 2.88 -0.94; Si 2.30 1.64 2.05; O 2.86 0.13 2.10"}, "hops": [{"top_eV": 0.91, "neighbours_at_the_top_Å": "O 2.06, O 2.27, O 2.55", "next_site_eV": 0.5, "neighbours_there_Å": "O 2.05, O 2.22, Si 2.38, O 2.58", "guest_moves_Å": 1.1, "film's_largest_move_Å": 1.3}, {"top_eV": 0.85, "top_is": "the highest point of a pull or a band, as no saddle converged", "neighbours_at_the_top_Å": "O 2.25, O 2.31, Si 2.36, O 2.52", "next_site_eV": 0.25, "neighbours_there_Å": "O 2.13, O 2.32, Si 2.34, O 2.53", "guest_moves_Å": 1.9, "film's_largest_move_Å": 0.4}, {"top_eV": 1.01, "neighbours_at_the_top_Å": "Si 2.27, O 2.28, O 2.30, O 2.46, O 2.57", "next_site_eV": 0.48, "neighbours_there_Å": "O 2.19, O 2.23, Si 2.24", "guest_moves_Å": 3.8, "film's_largest_move_Å": 0.9, "lesser_sites_passed": 3}, {"top_eV": 0.97, "neighbours_at_the_top_Å": "O 2.22, O 2.41, O 2.48", "next_site_eV": 0.32, "neighbours_there_Å": "O 2.18, O 2.19, O 2.61", "guest_moves_Å": 2.1, "film's_largest_move_Å": 1.0, "lesser_sites_passed": 2}, {"top_eV": 0.92, "neighbours_at_the_top_Å": "O 2.27, O 2.40", "next_site_eV": 0.35, "neighbours_there_Å": "O 2.32, O 2.32, O 2.38, Si 2.41, O 2.45", "guest_moves_Å": 4.4, "film's_largest_move_Å": 0.6, "lesser_sites_passed": 5}, {"top_eV": 1.03, "neighbours_at_the_top_Å": "O 2.06, Si 2.27, O 2.45, O 2.47, O 2.57", "next_site_eV": 0.73, "neighbours_there_Å": "O 2.09, Si 2.22, O 2.27, O 2.57, F 2.58", "guest_moves_Å": 3.5, "film's_largest_move_Å": 1.2, "lesser_sites_passed": 2}], "film's_bonds_changed_at_the_end": {"made": {"Si–O": 1}}, "lasting_change_in_the_film_eV": 0.0}}}, "run_times": ["further relaxations at one charge, in r²SCAN at the searches' cutoff, in our DFT code, 3 runs (113 atoms): 2,543 to 4,086 s each on 16 vCPUs (AMD EPYC, AMD EPYC 9755, Intel Xeon).", "a stretch of the search for hops, in r²SCAN at the searches' cutoff, in our DFT code, 9 runs (113 atoms): 7,866 to 14,956 s each on 16 vCPUs (AMD EPYC, Intel Xeon).", "a stretch of the search for hops, in r²SCAN at the searches' cutoff, in our DFT code, 4 runs (113 atoms): 274 to 4,252 s each on one H100.", "single points in r²SCAN, with the search for lower states, in our DFT code, 9 runs (112 to 113 atoms): 311 to 1,575 s each on 8 vCPUs (AMD EPYC, Intel Xeon).", "single points in r²SCAN, then r²SCAN+rVV10, then PBEsol, with the search for lower states, in our DFT code, 9 runs (113 atoms): 231 to 765 s each on 8 vCPUs (AMD EPYC, Intel Xeon).", "single points in HSE06, then DD-PBE0, with the search for lower states, in our DFT code, 9 runs (113 atoms): 31 to 56 s each on one H100.", "relaxations of the film with the guest taken out, in r²SCAN at the searches' cutoff, in our DFT code, 3 runs (112 atoms): 195 to 640 s each on 4 vCPUs (AMD EPYC, Intel Xeon).", "bands that could complete a lower chain, in r²SCAN at the searches' cutoff, in our DFT code, 2 runs (113 atoms): 138 to 246 s each on one H100."]}